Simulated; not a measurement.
{"formula": "MnHf3Se8", "space_group": "R-3m", "property": "electric field gradients and quadrupole couplings", "method": {"name": "r²SCAN+rVV10", "program": "dft", "known_error": "In our tests on 74 crystals, none a known magnet or with a U, 83 quadrupole couplings lay typically 10% from the measured ones, but small ones can be far off, and in four salts with nearly degenerate d orbitals Fe's Mössbauer splittings were mostly 1.6 to 3 times too large."}, "notes": ["The gradients are for atoms at rest. Vzz is the tensor's principal value of largest size. A coupling is the size of eQVzz/h, for the isotope's tabulated quadrupole moment Q (Stone, IAEA, INDC(NDS)-0833, 2021). A site's number counts its element's sites in the structure's order.", "Spin–orbit coupling is left out, which can move the gradients at and beside Hf. In our tests it moved some heavy elements' by next to nothing, and Bi's in Bi₂Se₃ by over half.", "The gradients are those of the magnetic state, whose order, uneven filling of the orbitals or slight distortion can give a site a gradient or an asymmetry that the structure's symmetry forbids. Where it makes a site's atoms differ, the largest is given. An NQR line leaves out the hyperfine field of that order, which would split it.", "The remaining notes are on the crystal's structure and ground state.", "Without a U, r²SCAN+rVV10 can turn an insulating sulfide or selenide with moments into a metal, as r²SCAN did GaV₄S₈ in our tests, though most such metals had no gap in HSE06 either.", "r²SCAN+rVV10 can give a metal moments that are too large, or that the real one lacks, and can choose the wrong order."], "caution": "Some of these results are doubtful; see the notes after them.", "values": {"sites": {"Mn": {"Vzz_1e21_V_per_m2": -1.52, "asymmetry": 0.0, "Vzz_axis": "along c", "isotope": "55Mn", "quadrupole_coupling_size_MHz": 12.1, "highest_NQR_line_MHz": 3.63}, "Hf": {"Vzz_1e21_V_per_m2": -5.19, "asymmetry": 0.71, "isotope": "177Hf", "quadrupole_coupling_size_MHz": 423, "highest_NQR_line_MHz": 85.8}, "Se1": {"Vzz_1e21_V_per_m2": -0.26, "asymmetry": 0.0}, "Se2": {"Vzz_1e21_V_per_m2": 18.9, "asymmetry": 0.04}}}, "structure": {"cell": {"a": 7.388, "c": 18.908}, "sites": [["Mn", "3a", 0, 0, 0], ["Hf", "9e", 0.5, 0, 0], ["Se", "6c", 0, 0, 0.25], ["Se", "18h", 0.1597, 0.8403, 0.081]], "relaxed_in": "r²SCAN+rVV10", "starting_structure": "a calculated one from the Alexandria database"}, "ground_state": {"method": "r²SCAN+rVV10", "program": "dft", "energy_above_hull_meV_per_atom": 50, "magnetic_order": "ferromagnetic"}, "notes_on_the_results": {"notes": ["By Löwdin's projections, Mn's d orbitals hold 5.41 electrons, and dxy + dx²−y² − (dxz + dyz)/2 − dz² is 0.00, with z along the axis of Vzz. These counts move charge from anions to cations, so they compare only between sites with like neighbours, and to about 0.03 electron. A positive imbalance makes Vzz more positive, but uneven p orbitals, which aren't counted, often outweigh it.", "At Hf, Se1 and Se2, a coarser mesh of k-points may change the gradient by up to a quarter, or by 0.04 × 10²¹ V/m² where it is small.", "The remaining notes are on the crystal's structure and ground state.", "The crystal's relaxation began in space group C2/m with 12 atoms in the primitive cell, and ended within 0.03 Å of the higher symmetry of space group R-3m."]}, "run_times": {"this_property": ["r²SCAN+rVV10 single point with electric field gradients, 2 runs (12 atoms, spin-polarised): 43 s (7×7×7 k-mesh) and 77 s (9×9×9 k-mesh) on 16 vCPUs (AMD EPYC).", "r²SCAN+rVV10 single point (12 atoms, 432 k-points, spin-polarised): 57 s on 16 vCPUs (AMD EPYC).", "Together these used 47 vCPU-minutes."]}}